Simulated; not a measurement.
{"formula": "LiAlSiO4·H2O", "space_group": "Pna2_1", "property": "phonon spectrum", "method": {"name": "harmonic phonons by finite displacements in r²SCAN", "program": "The DFT code for the forces and phonopy 4.13 for the interpolation, with our own scripts for the force constants and sums", "known_error": "In our tests of r²SCAN on insulators without moments, the highest optical frequency at Γ, without any longitudinal shift, was typically 1.3% from the measured one (91 crystals) and the entropy at 298 K 1.2% (62), with nine in ten within about 6 and 4%, but one soft polar mode was 30% too low."}, "notes": ["The force constants are from frozen waves at 8 distinct wavevectors, on a superlattice that is at least 9 Å across.", "The LO–TO splitting is from Born charges and ε∞ found by perturbation theory with r²SCAN.", "The optical frequencies at Γ are without the shift of the longitudinal modes.", "On a superlattice under 10 Å across the displacements may be off by 5% or more, since it has few of the long waves on which they rest.", "The sums over the modes are given whether or not the crystal survives to each temperature, and leave out anharmonicity and thermal expansion.", "An instability between the calculated wavevectors could be missed, as could a weak one to a uniform strain.", "The Debye temperature is that of a Debye spectrum with the same mean frequency, and can lie far from the usual one, which rests on the sound waves.", "The dispersion's lines are in the reciprocal axes of the conventional cell, and run from Γ up to the wave that doubles the primitive cell. A point with * is interpolated, which is least sure for the lowest branches, and can make a real mode imaginary. At ζ = 0 the longitudinal modes have their shift for that direction. On a superlattice under 10 Å across, a low mode with * can be off by half or more, as one was in our test of HfVGe. Only the lowest and the highest modes are listed, and … stands for the rest.", "Wavevectors q are in the reciprocal axes of the conventional cell.", "The remaining notes are on the crystal's structure and ground state.", "The gap in r²SCAN is typically 20 to 30% too narrow, by our tests."], "values": {"has_imaginary_modes": false, "highest_frequency_cm-1": 3691, "optical_frequencies_at_gamma_cm-1": [53, 78, 84, 86, 104, 108, 119, 124, 129, 133, 146, 155, 161, 163, 170, 172, 179, 188, 188, 192, 198, 201, 202, 228, 240, 242, 244, 268, 272, 299, 299, 301, 319, 327, 332, 334, 343, 353, 362, 368, 379, 382, 390, 400, 400, 411, 414, 424, 429, 429, 432, 452, 458, 460, 462, 470, 471, 482, 488, 495, 500, 501, 502, 540, 553, 557, 559, 565, 575, 597, 599, 627, 634, 635, 660, 669, 678, 690, 693, 697, 709, 714, 717, 738, 750, 758, 760, 814, 819, 922, 931, 931, 935, 935, 942, 956, 978, 979, 992, 995, 1006, 1021, 1068, 1075, 1097, 1553, 1558, 1573, 1576, 3541, 3542, 3607, 3609, 3670, 3671, 3677, 3679], "highest_longitudinal_frequency_at_gamma_cm-1": 3691, "frequencies_at_zone_boundary_cm-1": {"q = (1/2, 0, 0)": [53, 53, 59, 59, 85, 85, 97, 97, 109, 109, 128, 128, 132, 132, 157, 157, 171, 171, 182, 182, 183, 183, 191, 191, 203, 203, 215, 215, 253, 253, 280, 280, 293, 293, 308, 308, 332, 332, 335, 335, 362, 362, 369, 369, 392, 392, 408, 408, 418, 418, 427, 427, 436, 436, 438, 438, 460, 460, 482, 482, 490, 490, 495, 495, 513, 513, 529, 529, 566, 566, 589, 589, 601, 601, 633, 633, 652, 652, 667, 667, 694, 694, 705, 705, 720, 720, 738, 738, 760, 760, 817, 817, 928, 928, 933, 933, 935, 935, 967, 967, 992, 992, 1014, 1014, 1064, 1064, 1103, 1103, 1560, 1560, 1574, 1574, 3542, 3542, 3609, 3609, 3671, 3671, 3678, 3678], "q = (0, 1/2, 0)": [68, 68, 79, 79, 95, 95, 104, 104, 109, 109, 125, 125, 136, 136, 148, 148, 154, 154, 173, 173, 180, 180, 189, 189, 195, 195, 236, 236, 259, 259, 274, 274, 298, 298, 312, 312, 321, 321, 340, 340, 363, 363, 376, 376, 381, 381, 392, 392, 414, 414, 429, 429, 448, 448, 448, 448, 458, 458, 470, 470, 485, 485, 491, 491, 512, 512, 551, 551, 566, 566, 586, 586, 592, 592, 642, 642, 655, 655, 667, 667, 688, 688, 710, 710, 730, 730, 741, 741, 756, 756, 821, 821, 932, 932, 933, 933, 940, 940, 977, 977, 989, 989, 1012, 1012, 1062, 1062, 1088, 1088, 1555, 1555, 1574, 1574, 3541, 3541, 3608, 3608, 3676, 3676, 3680, 3680], "q = (1/2, 1/2, 0)": [71, 71, 76, 76, 88, 88, 99, 99, 113, 113, 120, 120, 138, 138, 152, 152, 157, 157, 183, 183, 185, 185, 195, 195, 202, 202, 229, 229, 255, 255, 260, 260, 299, 299, 311, 311, 327, 327, 347, 347, 358, 358, 371, 371, 374, 374, 401, 401, 411, 411, 432, 432, 434, 434, 449, 449, 467, 467, 473, 473, 480, 480, 493, 493, 512, 512, 549, 549, 580, 580, 583, 583, 600, 600, 639, 639, 640, 640, 681, 681, 682, 682, 716, 716, 729, 729, 739, 739, 748, 748, 821, 821, 932, 932, 933, 933, 944, 944, 960, 960, 995, 995, 1012, 1012, 1057, 1057, 1097, 1097, 1556, 1556, 1574, 1574, 3541, 3541, 3608, 3608, 3676, 3676, 3678, 3678], "q = (0, 1/2, 1/2)": [80, 80, 87, 87, 99, 99, 112, 112, 124, 124, 136, 136, 148, 148, 156, 156, 174, 174, 181, 181, 186, 186, 193, 193, 203, 203, 224, 224, 263, 263, 277, 277, 290, 290, 309, 309, 315, 315, 338, 338, 343, 343, 356, 356, 380, 380, 391, 391, 401, 401, 419, 419, 431, 431, 449, 449, 460, 460, 473, 473, 478, 478, 502, 502, 528, 528, 544, 544, 568, 568, 574, 574, 577, 577, 668, 668, 677, 677, 685, 685, 706, 706, 712, 712, 729, 729, 737, 737, 762, 762, 777, 777, 932, 932, 955, 955, 963, 963, 980, 980, 994, 994, 1017, 1017, 1043, 1043, 1064, 1064, 1570, 1570, 1573, 1573, 3581, 3581, 3582, 3582, 3677, 3677, 3679, 3679], "q = (1/2, 1/2, 1/2)": [80, 80, 90, 90, 109, 109, 113, 113, 143, 143, 146, 146, 155, 155, 156, 156, 158, 158, 167, 167, 180, 180, 183, 183, 214, 214, 236, 236, 258, 258, 264, 264, 291, 291, 303, 303, 325, 325, 331, 331, 348, 348, 355, 355, 379, 379, 396, 396, 406, 406, 410, 410, 440, 440, 444, 444, 460, 460, 462, 462, 487, 487, 495, 495, 528, 528, 539, 539, 563, 563, 570, 570, 628, 628, 635, 635, 668, 668, 683, 683, 710, 710, 716, 716, 729, 729, 740, 740, 765, 765, 773, 773, 931, 931, 956, 956, 964, 964, 971, 971, 1006, 1006, 1012, 1012, 1050, 1050, 1058, 1058, 1570, 1570, 1572, 1572, 3581, 3581, 3582, 3582, 3677, 3677, 3678, 3678], "q = (0, 0, 1/2)": [82, 82, 88, 88, 99, 99, 106, 106, 129, 129, 143, 143, 145, 145, 169, 169, 171, 171, 172, 172, 178, 178, 189, 189, 207, 207, 232, 232, 261, 261, 268, 268, 286, 286, 313, 313, 324, 324, 330, 330, 345, 345, 354, 354, 381, 381, 387, 387, 408, 408, 415, 415, 425, 425, 449, 449, 460, 460, 462, 462, 492, 492, 503, 503, 546, 546, 548, 548, 564, 564, 577, 577, 584, 584, 666, 666, 667, 667, 680, 680, 690, 690, 724, 724, 731, 731, 737, 737, 765, 765, 774, 774, 942, 942, 942, 942, 966, 966, 980, 980, 999, 999, 1015, 1015, 1041, 1041, 1064, 1064, 1570, 1570, 1571, 1571, 3581, 3581, 3581, 3581, 3677, 3677, 3680, 3680], "q = (1/2, 0, 1/2)": [88, 88, 88, 88, 108, 108, 108, 108, 137, 137, 137, 137, 158, 158, 158, 158, 173, 173, 173, 173, 183, 183, 183, 183, 222, 222, 222, 222, 257, 257, 257, 257, 294, 294, 294, 294, 324, 324, 324, 324, 357, 357, 357, 357, 384, 384, 384, 384, 412, 412, 412, 412, 438, 438, 438, 438, 456, 456, 456, 456, 502, 502, 502, 502, 541, 541, 541, 541, 569, 569, 569, 569, 628, 628, 628, 628, 670, 670, 670, 670, 712, 712, 712, 712, 735, 735, 735, 735, 769, 769, 769, 769, 942, 942, 942, 942, 971, 971, 971, 971, 1009, 1009, 1009, 1009, 1054, 1054, 1054, 1054, 1571, 1571, 1571, 1571, 3581, 3581, 3581, 3581, 3678, 3678, 3678, 3678]}, "dispersion_cm-1": {"(ζ, 0, 0)": {"ζ = 0": [0, 0, 0, 53, 78, 84, 86, 104, 108, 120, 124, 129, 133, 146, 156, 161, 163, "…", 3609, 3670, 3671, 3677, 3679], "ζ = 1/4*": [28, 33, 50, 69, 71, 84, 88, 100, 101, 124, 124, 131, 131, 142, 155, "…", 3609, 3670, 3671, 3678, 3679], "ζ = 1/2": [53, 53, 59, 59, 85, 85, 97, 97, 109, 109, 128, 128, 132, 132, 157, 157, 171, 171, 182, 182, 183, 183, 191, 191, 203, 203, 215, 215, 253, 253, "…", 1574, 1574, 3541, 3541, 3609, 3609, 3671, 3671, 3678, 3678]}, "(0, ζ, 0)": {"ζ = 0": [0, 0, 0, 53, 78, 84, 87, 104, 108, 119, 127, 129, 133, 146, 155, 161, 163, "…", 3609, 3671, 3677, 3679, 3681], "ζ = 1/4*": [43, 48, 58, 75, 76, 86, 91, 100, 115, 115, 124, 132, 137, 139, 148, "…", 3608, 3673, 3677, 3679, 3681], "ζ = 1/2": [68, 68, 79, 79, 95, 95, 104, 104, 109, 109, 125, 125, 136, 136, 148, 148, 154, 154, 173, 173, 180, 180, 189, 189, 195, 195, 236, 236, 259, 259, "…", 1574, 1574, 3541, 3541, 3608, 3608, 3676, 3676, 3680, 3680]}, "(0, 0, ζ)": {"ζ = 0": [0, 0, 0, 56, 78, 86, 92, 104, 108, 119, 124, 129, 133, 146, 155, 161, 163, "…", 3609, 3670, 3671, 3679, 3691], "ζ = 1/4*": [58, 72, 75, 83, 85, 95, 100, 109, 119, 123, 124, 136, 145, 145, 153, "…", 3602, 3672, 3673, 3680, 3688], "ζ = 1/2": [82, 82, 88, 88, 99, 99, 106, 106, 129, 129, 143, 143, 145, 145, 169, 169, 171, 171, 172, 172, 178, 178, 189, 189, 207, 207, 232, 232, 261, 261, "…", 1571, 1571, 3581, 3581, 3581, 3581, 3677, 3677, 3680, 3680]}}, "density_of_states": {"bin_width_cm-1": 200, "percent_of_modes": [20, 20, 21, 15, 9, 5, 0, 3, 0, 0, 0, 0, 0, 0, 0, 0, 0, 2, 4]}, "mean_frequency_cm-1": 730, "mean_frequency_by_element_cm-1": {"Li": 432, "Al": 487, "H": 1672, "Si": 599, "O": 487}, "debye_temperature_of_the_mean_frequency_K": 1400, "widest_gap_cm-1": 1965, "branch_groups": [{"branches": 92, "range_cm-1": [0, 822], "kinetic_energy_percent": {"O": 52, "H": 14, "Li": 13, "Al": 12}}, {"branches": 12, "range_cm-1": [922, 1021], "kinetic_energy_percent": {"O": 72, "Si": 22}}, {"branches": 4, "range_cm-1": [1038, 1108], "kinetic_energy_percent": {"O": 68, "Si": 28}}, {"branches": 4, "range_cm-1": [1553, 1576], "kinetic_energy_percent": {"H": 93}}, {"branches": 4, "range_cm-1": [3541, 3609], "kinetic_energy_percent": {"H": 96}}, {"branches": 4, "range_cm-1": [3670, 3691], "kinetic_energy_percent": {"H": 92}}], "zero_point_energy_meV_per_atom": 135.7, "vibrational_free_energy_meV_per_atom": {"50 K": 136, "100 K": 135, "200 K": 129, "298 K": 117, "600 K": 54, "1000 K": -77}, "vibrational_entropy_J_per_K_mol_atoms": {"50 K": 0.8, "100 K": 3.1, "200 K": 8.6, "298 K": 13.6, "600 K": 25.8, "1000 K": 36.6}, "isochoric_heat_capacity_J_per_K_mol_atoms": {"50 K": 1.9, "100 K": 5.2, "200 K": 10.8, "298 K": 14.6, "600 K": 19.9, "1000 K": 22.1}, "isochoric_specific_heat_at_298_K_J_per_g_K": 1.01, "mean_on_site_force_constant_N_per_m": {"Li": 83, "Al": 472, "H": 279, "Si": 771, "O": 394}, "rms_displacement_along_one_axis_at_298_K_Å": {"Li": 0.115, "Al": 0.074, "H": 0.257, "Si": 0.073, "O": 0.113}, "rms_displacement_along_one_axis_at_0_K_Å": {"Li": 0.082, "Al": 0.044, "H": 0.166, "Si": 0.042, "O": 0.064}, "rms_displacement_by_axis_at_298_K_Å": {"Li": {"a": 0.13, "b": 0.112, "c": 0.102}, "Al": {"a": 0.074, "b": 0.076, "c": 0.073}, "H": {"a": 0.236, "b": 0.241, "c": 0.289}, "Si": {"a": 0.075, "b": 0.073, "c": 0.07}, "O": {"a": 0.114, "b": 0.109, "c": 0.115}}}, "structure": {"cell": {"a": 10.466, "b": 8.123, "c": 4.961}, "sites": [["Li", "4a", 0.1908, 0.1859, 0], ["Al", "4a", 0.1548, 0.5853, 0.0062], ["H", "4a", 0.0188, 0.9529, 0.6235], ["H", "4a", 0.0254, 0.8307, 0.3738], ["Si", "4a", 0.1441, 0.3752, 0.5073], ["O", "4a", 0.0234, 0.0816, -0.0418], ["O", "4a", 0.0041, 0.6662, 0.0691], ["O", "4a", 0.1725, 0.399, 0.1866], ["O", "4a", 0.1839, 0.5449, 0.6639], ["O", "4a", 0.2306, 0.2247, 0.6223]], "relaxed_in": "r²SCAN", "starting_structure": "a calculated one from the Materials Project"}, "ground_state": {"method": "r²SCAN", "program": "dft", "energy_above_hull_meV_per_atom": 5, "magnetic_order": "none"}, "notes_on_the_results": {"notes": ["The zone's boundary is listed only where a wave doubles the cell. The softest mode there has 60% of its kinetic energy on O, 16% on Si and 15% on Al, and moves the atoms mostly along c. H moves furthest."]}, "run_times": {"this_property": ["r²SCAN single point (40 atoms, 32 k-points): 32 s on 4 vCPUs (AMD EPYC).", "r²SCAN single point, 271 runs: from 8 s (40 atoms, 32 k-points) to 36 s (80 atoms, 16 k-points) on 16 vCPUs, summing to 72 min.", "r²SCAN DFPT permittivity and Born charges with their ground state (40 atoms, 24 k-points, further k-points of its own for the field's response): 23 s on 16 vCPUs (AMD EPYC).", "phonopy, phonon spectrum and thermal properties from given force constants (40 atoms): 10 s on 4 vCPUs (AMD EPYC).", "phonopy, phonon density of states from given force constants (40 atoms): 4 s on 4 vCPUs (AMD EPYC).", "phonopy, phonon dispersion from given force constants (40 atoms): 3 s on 4 vCPUs (AMD EPYC).", "Together these used 19 vCPU-hours."]}}